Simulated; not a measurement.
{"formula": "La3NiAlS7", "space_group": "P6_3", "property": "vacancy", "of": {"defect": "Al vacancy", "charge": 0}, "method": {"name": "r²SCAN supercell, relaxed in a fixed cell", "program": "dft", "known_error": "In 25 pure metals the vacancy's energy was 0.3 eV from the measured one on average and up to 1.1 eV off, and five vacancies other than O's in compounds with a gap were 0.2 to 1.1 eV too low; no alloy or metallic compound was checked, and of magnetic compounds only two oxides, whose O vacancies were 0.3 and 0.9 eV too high."}, "notes": ["It is in an antiferromagnetic supercell of 72 atoms that repeats every 11.8 Å.", "In the compound the chemical potential of Al is at most its element's, and wherever it is lower, the vacancy costs less by as much.", "Only the neutral defect was calculated, though in a crystal with a gap a charged one may cost less.", "The remaining notes are on the crystal's structure and ground state.", "r²SCAN can choose the wrong magnetic order, or give one to a crystal that really has none."], "caution": "The crystal's structure or ground state is in some doubt; see the notes after the results.", "structure": {"cell": {"a": 10.134, "c": 6.13}, "sites": [["La", "6c", 0.1439, 0.3736, 0], ["Ni", "2a", 0, 0, 0.3053], ["Al", "2b", "1/3", "2/3", 0.4229], ["S", "2b", "1/3", "2/3", 0.7846], ["S", "6c", 0.0875, 0.2227, 0.5644], ["S", "6c", 0.0999, 0.579, 0.2793]], "relaxed_in": "r²SCAN", "starting_structure": "a calculated one from the Materials Project"}, "values": {"formation_energy_with_its_atom_put_in_its_element_eV": 6.12, "the_same_with_no_atom_moved_eV": 7.17, "element_as": "fcc Al (space group Fm-3m)", "change_of_net_moment_muB": 1.0}, "ground_state": {"method": "r²SCAN", "program": "dft", "energy_above_hull_meV_per_atom": 0, "magnetic_order": "antiferromagnetic"}, "notes_on_the_results": {"notes": ["Relaxing moves the nearest atoms: 4 S by between 0.67 Å inwards and 0.43 Å outwards. The distances that shorten by 0.4 Å or more, to under 3.6 Å, are 1 S–S from 3.59 to 2.09 Å and 1 S–S from 3.58 to 3.16 Å.", "The crystal's gap in r²SCAN is 1.68 eV, and the vacancy leaves 1.0 empty states in it, about 0.6 eV above the valence band.", "A learned potential (PET-OMat) gave DFT its first guess. It also pushed the atoms around this vacancy to look for other minima, and the lowest that it reached in that way led DFT to the form that counts. Such a search can miss a still lower one. Four further starting structures for DFT had a new bond between two of the vacancy's anions, or one anion moved into the empty site. Those gave no clearly lower form. Also relaxed: the same site from a starting structure with bonded anions, 0.19 eV higher (its largest move is S's 1.04 Å and its shortest new contact is S–S at 2.11 Å); the same site from its first guess, 0.77 eV higher (its largest move is S's 0.38 Å).", "The remaining notes are on the crystal's structure and ground state.", "Without a U, the gap in r²SCAN of a compound with moments on an open d shell can be several times too narrow."]}, "run_times": {"this_property": ["The learned potential PET-OMat, relaxations of a supercell with a vacancy (71 atoms, 1 defect position): 37 s on 16 vCPUs (AMD EPYC).", "r²SCAN relaxation in a fixed cell, 8 runs (4 k-points, spin-polarised): from 57 s (72 atoms, 5 steps) to 3.2 min (71 atoms, 18 steps) on 16 vCPUs (AMD EPYC), summing to 15 min.", "r²SCAN single point, 3 runs (spin-polarised): from 29 s (24 atoms, 81 k-points) to 3.0 min (71 atoms, 3×3×3 k-mesh) on 16 vCPUs (AMD EPYC), summing to 4.0 min.", "r²SCAN single point (24 atoms, 12 k-points, spin-polarised): 28 s on 4 vCPUs (AMD EPYC).", "Together these used 5.1 vCPU-hours.", "Its runs, timed or not, include those on the perfect crystal, but not any shared ones behind its element's energy."]}}